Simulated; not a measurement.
{"fragment": "RuO4", "formula": "RuO4", "covered_by": "CH3*, 6 in the cell, or 5.9 a nm²", "face": "Ru(0001)", "about": "Part of a network of reactions for the thermal atomic layer deposition of Ru on itself. The slab was cut from the crystal at rev-vdW-DF2's lattice (a = 2.711, c = 4.276 Å), and is 6.4 Å thick, with its lowest 50% of atoms held. In rev-vdW-DF2's tests of this slab with Cl, CO and an adatom, a finer k-mesh than the energies' moved an energy of adsorption by up to 0.01 eV (0.5%), a wider cell (where the site was the same) by 0.01 eV (0.6%), and more held layers by 0.07 eV (3.3%), where the percentages are of those energies' mean size.", "method": "Plane-wave PAW DFT in our DFT code. rev-vdW-DF2 made the structures and vibrations, from starts that learned potentials proposed, and r²SCAN+rVV10, optB88-vdW and RPBE are single points on those structures. optB88-vdW is close kin to rev-vdW-DF2, so their agreement shows little. RPBE has no dispersion, so it binds large fragments too weakly, to the slab and to each other. A star marks what is adsorbed. Energies are electronic, with no zero-point energy unless they say so. PET-MAD ran with D3 dispersion. The slab is Ru64, with its lowest 32 atoms held, in a cell of 1.02 nm² by 22.5 Å, with a dipole correction. Its k-mesh is 2×2 shifted for structures and 3×3 shifted for energies, which are extrapolated from a Gaussian smearing of 0.2 eV. Each energy had a search for lower electronic states. rev-vdW-DF2's also tested for a magnet, and the other methods have spin only where it found one. In a bond or a structure the slab's atoms are marked (s) and the layer's (l), and z is from the slab's highest atom under the layer alone. Atoms count as bonded within 1.22 times the sum of their covalent radii plus 0.1 Å, and hollows of different stacking aren't told apart. Wavenumbers are with the slab held still, so by the reduced mass the stretch of a bond to one of its atoms is too low, by up to about half where that atom is much the lighter. The layer is held still too, so the stretch of a heavy atom's bond to one of its light atoms can be several times too low. The layer's copies are spectators, and whatever the equation names is added to them. Every structure has that same count, which stay whole on the slab but are arranged anew, and its energy is taken against the layer alone, as its own search arranged it, which needn't be the lowest way. What is added can squeeze the spectators into the rest of a small cell, which can cost more than on a wide face at this coverage. Only a metal atom that is added, bare or in a complex, may bond to spectators, and not if one of its ligands is their like. Any other bond to one counts as another species, and so as another step. Whether such a layer would form, or last at a process's temperature, isn't tested here.", "the_layer_alone_in_rev-vdW-DF2": {"copies_by_their_bonds": {"C to 3 Ru": 4, "C to 2 Ru": 2}}, "known_errors": ["Against 9 binding energies of H, O and small molecules on Ru, Rh and Ir, derived from measurements, the mean absolute error was 0.33 eV (29% of the mean size) in rev-vdW-DF2, 0.49 (43%) in r²SCAN+rVV10, 0.33 (29%) in optB88-vdW and 0.29 (25%) in RPBE. In rev-vdW-DF2, all of them were too strong. RPBE's error is mostly that of NH₃ and two alkanes, which it binds too weakly or not at all. In rev-vdW-DF2, 7 differences between them of over 0.2 eV (0.61 on average) were 25% off, and 100% had the right sign. So rev-vdW-DF2 missed our pass mark (0.2 eV and 25%, with differences under 50% off and 85% right in sign). Trends between faces are barely tested. No measured case had a halogen, a precursor or a large ligand, or was on Mo or a compound.", "In all 26 whole reactions that were checked against tabulated enthalpies (of metal halides, carbonyls and RuO₄), all four methods put the way from the gaseous precursor to the film too far uphill, by a mean 1.6 to 1.9 eV a molecule (47% to 57% of the mean size). Their spread doesn't show this error, and how it's shared among the steps is unknown.", "That check is of clean faces. Among spectators only two values were checked, water's binding among O on Ru and CO's barrier to burning among O on Rh (with 0.44 of a layer, against the measured 0.5), and the mean absolute error was 0.18 eV (20% of the mean size) in rev-vdW-DF2, 0.33 (37%) in r²SCAN+rVV10, 0.18 (21%) in optB88-vdW and 0.27 (30%) in RPBE. These are too few for a pass.", "A lower arrangement may exist. A fragment that is no step's reactant has seldom had such a start.", "Of 161 random states and tops on covered faces, a search twice as long from another seed found one lower by over 0.1 eV for 29 (18%), by 1.12 eV at most, and only a higher one for 25. It found one for 1 of the 2 that had none.", "In 14 random cases with no spin in the narrower cells, VASP's r²SCAN+rVV10 gave the saddles' heights over their two ends within 0.008 eV of this program's on average (1.0% of their mean size), and 0.04 eV at worst."], "search": "The learned potential PET-MAD relaxed 56 starts, and then 32 changes to the lowest. The starts brought the free molecule down onto the layer or into a hole in it, or took its poses from the clean face, so a lower form may lie behind a barrier. Some were set aside, as it broke up (6 starts). Another learned potential relaxed the lowest again. DFT relaxed 5 of the proposed structures.", "reaction": "RuO4(g) → RuO4*", "its_energy_eV": {"covered": {"rev-vdW-DF2": -3.79, "r²SCAN+rVV10": -4.41, "optB88-vdW": -4.0, "RPBE": -1.49, "range": "2.92 eV, 85% of their mean size (0.62 eV without RPBE)", "signs": "agree"}, "clean": {"rev-vdW-DF2": -4.7, "r²SCAN+rVV10": -5.44, "optB88-vdW": -4.7, "RPBE": -2.85}}, "rise_from_the_clean_face_eV": {"rev-vdW-DF2": 0.91, "r²SCAN+rVV10": 1.03, "optB88-vdW": 0.7, "RPBE": 1.36, "range": "0.66 eV, 66% of their mean size (0.33 eV without RPBE)", "signs": "agree"}, "in_rev-vdW-DF2": {"bonded": "Ru to 3 Ru; O to 2 Ru (×2); O to 1 Ru (×2)", "bonded_on_the_clean_face": "Ru to 3 Ru; O to 3 Ru (×2); O to 1 Ru (×2)", "bonds_to_the_slab_Å": {"Ru1–Ru(s)": [2.48, 2.51, 2.56], "O2–Ru(s)": [2.0, 2.09], "O3–Ru(s)": [2.05, 2.15], "O4–Ru(s)": [1.97], "O5–Ru(s)": [1.96]}, "own_bonds_Å": {"Ru1–O2": 2.14, "Ru1–O3": 2.0, "Ru1–O4": 1.89, "Ru1–O5": 1.89}, "bader_charge_e": -2.25, "bader_charges_e": {"Ru1": 1.18, "O2": -0.9, "O3": -0.88, "O4": -0.83, "O5": -0.82}, "work_function_eV": {"the_layer_alone": 3.84, "with_it": 4.83}, "wavenumbers_cm-1": "129 142 180 200 234 272 285 346 386 398 426 489 505 595 621", "to_the_nearest_spectators_Å": ["O4–H(l) 2.11", "O2–H(l) 2.35", "O2–H(l) 2.66"], "structure_Å": "Ru1 0.00 0.00 1.89; O2 -2.11 0.20 1.57; O3 -0.41 -1.94 1.66; O4 1.88 -0.25 1.88; O5 0.08 1.88 2.01; Ru(s) 1.55 -0.80 0.02; Ru(s) 0.10 1.71 0.06; Ru(s) -1.40 -0.90 0.06; Ru(s) -2.61 1.60 0.09; Ru(s) 0.06 -3.06 0.01; H(l) 2.61 -2.12 2.51; H(l) -2.60 2.31 2.47; H(l) -4.46 1.00 2.52"}, "doubts": ["Some of these results are doubtful; see the notes after them."], "notes_on_the_results": {"doubts": ["In rev-vdW-DF2 1 of 5 starts of RuO4* didn't stay as they were. The lowest of those became RuO3* + O*, 0.00 eV above the given state, which may be short-lived.", "On PET-MAD 6 of 56 starts of RuO4* broke up, so it may split where it reaches the slab, as most of those starts put it in a ready hole in the layer. Its state is only the lowest that stayed whole.", "In rev-vdW-DF2 3 of 5 starts of RuO4* on the clean face didn't stay as they were. The lowest of those became RuO2* + 2 O*, 0.89 eV below the given state, which may be short-lived.", "On PET-MAD 25 of 64 starts of RuO4* on the clean face broke up, so it may split as it lands. Its state is only the lowest that stayed whole.", "In RuO4* on the clean face one Ru–O bond is 2.38 Å, against another's 1.83, so that ligand has nearly left.", "In RuO4* on the clean face one Ru–O bond is 2.37 Å, against another's 1.83, so that ligand has nearly left."]}, "run_times": ["a search for a fragment's layers with the learned potential PET-MAD (120 atoms): 2,572 s on 16 vCPUs (AMD EPYC).", "anneals by molecular dynamics, and relaxations with a learned potential, and not DFT (88 atoms): 100 s on one shared H100.", "relaxations with a learned potential, and not DFT, 2 runs (88 to 93 atoms): 2 s each on one shared H100.", "rev-vdW-DF2 relaxation of a slab in our DFT code, 9 runs (88 to 93 atoms): 51 to 1,134 s each on 16 vCPUs (AMD EPYC, Intel Xeon).", "rev-vdW-DF2 single point on a slab in our DFT code, with a search for lower electronic states, 6 runs (88 to 93 atoms): 25 to 701 s each on 16 vCPUs (AMD EPYC, Intel Xeon).", "a search for a fragment's poses with the learned potential PET-MAD (69 atoms): 310 s on 16 vCPUs (AMD EPYC).", "a search for a fragment's poses among spectators with the learned potential PET-MAD (93 atoms): 1,119 s on 16 vCPUs (Intel Xeon).", "r²SCAN+rVV10 single point on a slab in our DFT code, with a search for lower electronic states, 4 runs (88 to 93 atoms): 124 to 235 s each on 16 vCPUs (AMD EPYC).", "optB88-vdW single point on a slab in our DFT code, with a search for lower electronic states, 4 runs (88 to 93 atoms): 43 to 181 s each on 16 vCPUs (AMD EPYC, Intel Xeon).", "RPBE single point on a slab in our DFT code, with a search for lower electronic states, 4 runs (88 to 93 atoms): 45 to 73 s each on 16 vCPUs (AMD EPYC).", "rev-vdW-DF2 force constants of an adsorbate by finite differences in our DFT code (93 atoms): 833 s on 16 vCPUs (Intel Xeon).", "rev-vdW-DF2 relaxation with a molecule's height held in our DFT code, with the learned potential PET-MAD choosing the steps, 2 runs (93 atoms): 325 to 414 s each on 16 vCPUs (AMD EPYC)."]}